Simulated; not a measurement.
{"formula": "TaNi9Sn2", "space_group": "P4/mmm", "property": "orbital make-up of the electronic states", "method": {"name": "r²SCAN, with Löwdin's projections of the states", "program": "our DFT code", "known_error": "In our tests on 61 crystals, our DFT code and VASP agreed within 0.05 eV on a centre and 1 point on a share nine times in ten, but another choice of orbitals often changes a share by 10 to 60% of itself, and typically moves a centre by 0.1 eV, or by 0.3 for an early metal's d and 0.7 for a metal's p."}, "notes": ["Our DFT code projects the states on free atoms' orbitals, made orthogonal by Löwdin's method, and our own script averages over energy, so counts and shares are approximate.", "A shell's centre is the mean energy of the middle 80% of its filled states, over all its element's atoms, and its marks are the means around their 10% and 90% points. Its count includes its share of the bonds, so a formally empty shell has one too.", "Energies are from the Fermi level, and states are counted down to −12 eV, or −17 for Ta 5d, Sn 5s and Sn 5p. A shell may have gaps between its marks, so its centre is a mean and needn't be a level. Weight in a distant band can pull a mark far out, and the centre too.", "Densities of states are of both spins, and are converged to about 5%, except beside narrow peaks and in dips. Those at the Fermi level are averaged over about 0.1 eV, so beside a steep edge they take in its tail.", "The rest of the states lies in shells that aren't named, such as most elements' outer s, or in no orbital, as between the atoms. Most metals' empty p shells aren't projected on, so their neighbours' counts and shares take in part of that weight.", "These states are calculated without spin–orbit coupling, which would split Sn 5p and Ta 5d."], "structure": {"cell": {"a": 3.674, "c": 10.986}, "sites": [["Ta", "1a", 0, 0, 0], ["Ni", "1c", 0.5, 0.5, 0], ["Ni", "2e", 0, 0.5, 0.5], ["Ni", "2h", 0.5, 0.5, 0.3303], ["Ni", "4i", 0, 0.5, 0.1598], ["Sn", "2g", 0, 0, 0.333]], "relaxed_in": "r²SCAN", "starting_structure": "a calculated one from the Alexandria database"}, "values": {"filled_shells": {"Ta 5d": {"electrons_per_atom": 4.1, "centre_eV": -3.85, "lower_mark_eV": -5.6, "upper_mark_eV": -1.7}, "Ni 3d": {"electrons_per_atom": 8.9, "centre_eV": -2.23, "lower_mark_eV": -4.0, "upper_mark_eV": -1.0}, "Sn 5s": {"electrons_per_atom": 1.4, "centre_eV": -8.88, "lower_mark_eV": -11.0, "upper_mark_eV": -3.5}, "Sn 5p": {"electrons_per_atom": 3.0, "centre_eV": -4.8, "lower_mark_eV": -7.5, "upper_mark_eV": -2.0}}, "states_at_the_fermi_level_per_eV_per_atom": 0.32, "mean_states_per_eV_per_atom_in_ranges_from_the_fermi_level": {"−1.5 to 0 eV": 1.32, "−0.3 to 0 eV": 0.19, "0 to 0.3 eV": 0.66, "0 to 1.5 eV": 0.59}, "shares_at_the_fermi_level_percent": {"Ni 3d": 73, "Sn 5p": 16, "Ta 5d": 6, "the rest": 5}, "states_at_the_fermi_level_per_eV_per_atom_of_its_element": {"Ta 5d": 0.21, "Ni 3d": 0.31, "Sn 5s": 0.003, "Sn 5p": 0.3}}, "ground_state": {"method": "r²SCAN", "program": "our DFT code", "energy_above_hull_meV_per_atom": 0, "magnetic_order": "none"}, "notes_on_the_results": {"notes": ["Within 1.5 eV of the Fermi level the density of states, per eV and atom and averaged over about 0.1 eV, is highest (3.07) at the lower end of that range. Within 1.5 eV of the Fermi level it is lowest (0.17) at −0.20 eV."]}, "run_times": {"this_property": ["Our DFT code, r²SCAN single point with density of states (12 atoms, 400 k-points, 1,944-point k-mesh for the density of states): 33 s on 16 vCPUs (AMD EPYC)."]}}